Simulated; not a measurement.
{"formula": "V8Ga3", "space_group": "C2/m", "property": "magnetic ground state among collinear orders", "method": {"name": "r²SCAN", "program": "dft", "known_error": "On metals of V to Ni other than oxides and halides in our tests, it told rightly whether a magnet has a net moment or is an antiferromagnet in 82 of 96, made strong magnets' net moments 14% too large on average, and gave moments to 13 of 22 that have no magnetic order. Its competing phases and elements may have used any of our builds. Put on one zero, their energies agreed within 0.13 meV per atom in nine of ten, but about one magnetic run in fifty ended in another state."}, "notes": ["The moments are spins alone, and a site's is that within a sphere whose radius is about 0.4 of its atom's shortest bond.", "A label such as V1 counts that element's sites, in the structure's order.", "Plain r²SCAN's moments in the antiferromagnetic metals that we tested were about right where the measured ones are large, but 1 to 2 μB too high where those are about 2 μB or less. Plain r²SCAN also gives moments, small or large, to many metals that have no magnetic order."], "caution": "Some of these results are doubtful; see the notes after them.", "structure": {"cell": {"a": 9.059, "b": 3.218, "c": 10.696, "beta": 104.45}, "sites": [["V", "4i", 0.1598, 0, 0.2655], ["V", "4i", 0.265, 0, 0.9055], ["V", "4i", 0.3639, 0, 0.5484], ["V", "4i", 0.4473, 0, 0.1787], ["Ga", "2a", 0, 0, 0], ["Ga", "4i", 0.1051, 0, 0.6419]], "relaxed_in": "r²SCAN", "starting_structure": "a calculated one from the Alexandria database"}, "values": {"magnetic_order": "antiferromagnetic", "kind_of_order_is_decided_in_this_method": true, "net_moment_μB_per_formula_unit": 0.0, "site_moments_μB": {"V1": [0.84, -0.84], "V2": [0.6, -0.6], "V3": [1.15, -1.15], "V4": [0.16, -0.16]}, "list_of_orders": [{"order": "the ground state's order (spins opposed in all of the V1–V3 pairs at 2.58 Å and all of the V1–V2 pairs at 2.64 Å)", "energy_meV_per_magnetic_atom": -7.8}, {"order": "spins opposed in all of the V1–V3 pairs at 2.58 Å (0.6 to 0.9 μB on only 2/3 of the V)", "energy_meV_per_magnetic_atom": -5.0}, {"order": "spins opposed in all of the V1–V2 pairs at 2.64 Å (0.3 μB on only 2/3 of the V)", "energy_meV_per_magnetic_atom": -0.8}, {"order": "no moments", "energy_meV_per_magnetic_atom": 0}]}, "ground_state": {"method": "r²SCAN", "program": "dft", "energy_above_hull_meV_per_atom": 65}, "notes_on_the_results": {"notes": ["By their coarse meshes of k-points, the list's energies can be several meV off.", "Spins are opposed in all of the V1–V3 pairs at 2.61 Å and in all of the V3–V3 pairs at 2.62 Å. The spins form alternating (001) layers, 1.0 to 2.0 Å apart.", "This is the lowest state found from 50 collinear starts. The list's distances and energies, per magnetic atom, are from rougher runs with fewer k-points, on the structure relaxed from parallel spins. With the two compared states relaxed and with the full k-points, this state lies 10.7 meV per magnetic atom below the state without moments. The atoms that count as magnetic here are 3/4 of the V."]}}